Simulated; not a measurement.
{"material": "amorphous Si₂₉In₁₇Te₅₄", "family": "selector and phase-change alloys", "design": {"base": "Te", "second": "Si", "second_percent": 29, "third": "In", "third_percent": 17, "fourth": null, "fourth_percent": 0}, "nominal_atomic_percent": {"In": 17.0, "Si": 29.0, "Te": 54.0}, "method": "One cell of this glass, which learned potentials quenched from the melt and DFT then relaxed. One cell's values scatter about the glass's. The melts were cooled under a load, which was chosen to bring six trial glasses near their measured densities. So fast a quench leaves more disorder than a real glass has, and the composition may really crystallise or unmix. The cells were relaxed in r²SCAN+rVV10 at one k-point, without spin, first by VASP and then more tightly by our DFT code, which moved this cell's atoms by up to 0.27 Å. The density, the neighbours, the spectrum and HSE06's levels are our DFT code's, of the cells as it left them. The moduli, the formation energy and any dielectric constant are VASP's, of the cells as VASP had left them. A cell counts as relaxed if no force is over 0.15 eV/Å. A learned potential proposes how the ions follow a strain or a field, and directions in which it slides are pinned. That can leave one cell's modulus a fifth too high. The moduli are Voigt's averages, an upper bound. Neighbours are counted within 0.4 Å of the sum of their covalent radii but not across four-membered rings, and their means are over the atoms. The mean bond length averages each kind of bond's median. The formation energy is from the elements' crystals and molecules, whose runs had their own cutoff and k-meshes, with no correction. The electrons' responses are plain r²SCAN's. The spectrum is our DFT code's, of independent electrons on a 2×2×2 mesh, with the empty bands raised by HSE06's shift. Tauc's line is fitted where α is 100,000 to 400,000 per cm. The index is at 1550 nm, from that spectrum alone. The index leaves out the defects' absorption, below the Tauc gap or under 0.25 eV in r²SCAN. From that cut up to the foot of the range of Tauc's fit, or to 0.2 eV above the cut if that is higher, ε₂ is capped by a curve of Tauc's form, (1 − cut/E)², which is scaled to meet the spectrum there, so that ε₂ falls to zero with no step. That shape is a choice. The cut, and the share of ε₂ that the cap keeps, are the whole glass's. A nearly gapless cell's index can be a fifth from the others'. In plain r²SCAN this cell's gap is 0.47 eV at Γ, but 0.30 eV on the spectrum's mesh, so a gap at Γ overstates its band gap.", "check_against_measurements": {"summary": "Against measurements on chalcogenide films and glasses, this method's mean error, and its root-mean-square error in a change, were: density 3% low and 4% (32 cases, and 1 with no value); Young's modulus 14% low and 20% (32 cases); index 7% high and 11% (18 cases); dielectric constant κ 4% high and 24% (8 cases, and 2 with no value); Tauc gap 22% low and 29% (27 cases). Over amorphous materials of all sorts, they were 1% high and 2% for 50 bond lengths, and 1% high and 13% for 53 coordination numbers. Between like materials the Tauc gap did no better than predicting no change. There were too few cases to judge dielectric constant κ. No formation energy or thermal conductivity was compared. The check didn't have the cap on the spectrum, or our DFT code's relaxation, spectra and levels, so the errors with those are untested.", "properties": {"density": {"bar": "met", "least_change_taken_as_resolved": "10%"}, "Young's modulus": {"bar": "missed, with an error in a change of 20%, against a bar of 13% and 44% for predicting no change", "least_change_taken_as_resolved": "22%"}, "refractive index": {"bar": "missed, with an error in a change of 11%, against a bar of 3.5% and 22% for predicting no change", "least_change_taken_as_resolved": "13%"}, "mean bond length": {"bar": "missed, with an error in a change of 2.7% among films, against a bar of 2% and 22% for predicting no change", "least_change_taken_as_resolved": "4%"}, "mean coordination number": {"bar": "missed, with an error in a change of 13% (15% among films), against a bar of 10% and 69% for predicting no change", "least_change_taken_as_resolved": "17%"}}, "failed": {"Tauc gap, between like materials": "an error in a change of 29%, against a bar of 9% and 24% for predicting no change"}}, "atoms_in_the_cell": {"In": 16, "Si": 28, "Te": 52}, "density_g_per_cm3": 4.754, "youngs_modulus_gpa": null, "mean_coordination": 2.875, "mean_bond_length_angstrom": 2.622, "formation_energy_ev_per_atom": -0.087, "refractive_index": 3.26, "tauc_gap_ev": null, "bulk_modulus_gpa": null, "shear_modulus_gpa": null, "hse06_gap_between_levels_at_gamma_ev": 0.64, "failures": ["It gave no response to a field. As VASP had left it, its gap in r²SCAN is under 0.25 eV on the spectrum's finer mesh, which is too narrow for a finite field, and its response is left out."], "structure_from_the_learned_potential": {"cubic_cell_side_angstrom": 14.759, "positions_angstrom": {"In": [[2.439, 14.713, 14.641], [9.407, 11.447, 4.701], [5.423, 11.802, 12.774], [10.794, 1.742, 5.071], [11.526, 6.707, 0.081], [12.357, 9.254, 3.305], [0.745, 6.612, 1.911], [6.83, 14.085, 6.589], [6.17, 5.49, 12.491], [11.17, 5.673, 10.661], [2.931, 3.778, 2.663], [5.267, 6.825, 3.716], [7.792, 3.71, 6.316], [12.053, 8.754, 7.642], [12.15, 11.275, 11.462], [0.518, 10.384, 6.019]], "Si": [[7.586, 7.267, 8.746], [0.516, 7.724, 9.344], [12.084, 0.461, 12.519], [9.494, 3.054, 13.674], [8.419, 14.635, 2.344], [1.184, 6.421, 7.504], [3.363, 3.394, 10.35], [14.349, 0.348, 12.051], [10.044, 3.093, 1.219], [6.442, 13.312, 2.712], [3.501, 6.47, 7.419], [13.326, 5.837, 5.027], [7.47, 10.433, 8.216], [3.846, 5.532, 9.498], [0.24, 0.899, 9.828], [2.676, 13.066, 11.146], [8.492, 12.258, 14.337], [4.421, 14.427, 3.197], [0.722, 0.401, 6.336], [11.387, 14.566, 14.645], [2.408, 13.109, 3.321], [10.258, 10.846, 0.218], [11.482, 2.728, 12.486], [0.476, 4.17, 7.641], [4.053, 6.626, 0.447], [9.025, 14.463, 0.088], [2.333, 14.604, 9.383], [6.631, 8.54, 7.041]], "Te": [[1.975, 5.329, 14.541], [9.813, 11.082, 7.472], [12.988, 11.43, 4.869], [0.385, 12.718, 12.196], [7.683, 9.133, 10.416], [10.163, 5.387, 2.164], [0.769, 1.914, 13.619], [4.288, 1.442, 9.082], [8.037, 12.207, 11.897], [6.367, 11.496, 0.838], [5.774, 5.104, 1.507], [0.722, 10.189, 8.81], [12.4, 12.217, 0.177], [13.112, 7.81, 10.693], [7.773, 1.262, 13.273], [4.323, 3.393, 12.691], [9.658, 9.676, 2.406], [2.281, 13.38, 7.205], [0.572, 7.45, 5.281], [12.918, 4.735, 13.256], [12.792, 4.498, 7.108], [6.389, 5.167, 9.597], [1.812, 2.699, 6.162], [0.423, 14.619, 3.874], [2.357, 6.971, 10.994], [4.429, 4.983, 5.658], [10.266, 8.886, 13.401], [4.38, 1.353, 1.343], [6.619, 11.838, 4.746], [11.163, 2.99, 10.017], [5.203, 7.929, 13.392], [2.892, 11.005, 4.623], [10.981, 14.075, 10.647], [8.175, 2.346, 2.846], [3.412, 10.661, 11.24], [5.072, 1.052, 5.182], [8.959, 5.429, 12.94], [7.563, 7.935, 4.8], [5.913, 12.371, 8.643], [3.269, 8.262, 2.244], [1.795, 12.306, 1.037], [13.698, 8.545, 0.962], [0.691, 3.458, 10.171], [4.309, 14.407, 12.536], [14.051, 4.477, 3.089], [4.172, 8.889, 7.472], [13.45, 0.376, 7.893], [12.166, 1.675, 1.471], [11.281, 7.227, 4.9], [10.467, 13.74, 3.532], [9.782, 6.323, 8.125], [8.876, 0.971, 7.386]]}}, "structure_relaxed_by_dft": {"cubic_cell_side_angstrom": 14.788, "positions_angstrom": {"In": [[2.531, 14.607, 14.603], [9.495, 11.577, 4.714], [5.381, 11.516, 12.724], [10.604, 2.075, 4.88], [11.492, 6.58, 14.617], [12.336, 9.151, 3.142], [0.704, 6.588, 1.806], [6.844, 14.27, 6.58], [6.213, 5.417, 13.23], [11.115, 5.624, 10.456], [3.045, 3.829, 2.808], [5.185, 6.684, 3.947], [8.244, 4.241, 5.903], [12.143, 8.763, 7.638], [12.053, 11.266, 11.415], [0.53, 10.227, 5.914]], "Si": [[7.426, 7.234, 8.902], [0.461, 7.699, 9.417], [12.094, 0.458, 12.509], [9.638, 3.136, 13.562], [8.445, 14.707, 2.281], [1.224, 6.334, 7.647], [3.247, 3.411, 10.453], [14.346, 0.213, 12.056], [10.033, 3.157, 1.109], [6.48, 13.379, 2.682], [3.562, 6.43, 7.678], [13.382, 5.829, 5.049], [7.488, 10.466, 8.261], [3.788, 5.607, 9.819], [0.191, 0.855, 9.84], [2.676, 13.076, 11.121], [8.486, 12.302, 14.337], [4.452, 14.48, 3.152], [0.808, 0.401, 6.318], [11.393, 14.615, 14.645], [2.475, 13.1, 3.302], [10.264, 10.912, 0.241], [11.671, 2.778, 12.47], [0.446, 4.116, 7.727], [4.081, 6.741, 0.55], [9.041, 14.518, 0.017], [2.333, 14.684, 9.41], [6.594, 8.547, 7.147]], "Te": [[2.124, 5.193, 14.675], [9.86, 11.021, 7.451], [13.117, 11.324, 4.656], [0.379, 12.624, 12.135], [7.705, 9.183, 10.477], [10.203, 5.437, 2.056], [0.719, 1.7, 13.698], [4.222, 1.536, 9.079], [8.007, 12.273, 11.893], [6.386, 11.553, 0.859], [5.879, 5.237, 1.599], [0.551, 10.152, 8.738], [12.412, 12.279, 0.169], [13.031, 7.753, 10.7], [7.879, 1.34, 13.189], [4.212, 3.263, 12.71], [9.624, 9.754, 2.442], [2.357, 13.42, 7.26], [0.718, 7.281, 5.365], [13.19, 4.612, 13.41], [12.81, 4.508, 7.139], [6.296, 5.275, 10.099], [1.826, 2.737, 6.183], [0.502, 14.636, 3.855], [2.147, 6.988, 11.215], [4.87, 4.91, 6.179], [10.235, 8.954, 13.469], [4.313, 1.379, 1.301], [6.689, 11.985, 4.774], [11.328, 2.904, 9.985], [5.069, 8.117, 13.503], [2.968, 11.066, 4.728], [10.952, 14.084, 10.657], [8.108, 2.398, 2.685], [3.364, 10.677, 10.96], [5.01, 1.109, 5.125], [9.16, 5.492, 12.686], [7.465, 8.089, 4.861], [6.018, 12.485, 8.661], [3.171, 8.207, 2.416], [1.854, 12.233, 1.038], [13.669, 8.465, 0.797], [0.55, 3.409, 10.237], [4.422, 14.245, 12.553], [14.087, 4.486, 3.084], [4.102, 8.876, 7.469], [13.522, 0.339, 7.835], [12.139, 1.706, 1.435], [11.335, 7.225, 4.899], [10.497, 13.914, 3.561], [9.624, 6.372, 8.079], [8.736, 1.359, 7.24]]}}, "structure_as_vasp_had_left_it": {"cubic_cell_side_angstrom": 14.795, "positions_angstrom": {"In": [[2.513, 14.635, 14.608], [9.529, 11.553, 4.755], [5.272, 11.323, 12.78], [10.652, 2.044, 4.918], [11.461, 6.604, 14.755], [12.341, 9.168, 3.145], [0.75, 6.578, 1.787], [6.863, 14.266, 6.618], [6.084, 5.424, 13.005], [11.139, 5.694, 10.654], [3.069, 3.831, 2.787], [5.279, 6.79, 3.856], [8.304, 4.255, 5.946], [12.17, 8.725, 7.759], [11.902, 11.345, 11.384], [0.516, 10.234, 5.844]], "Si": [[7.504, 7.26, 8.901], [0.54, 7.721, 9.367], [12.047, 0.479, 12.519], [9.559, 3.1, 13.642], [8.436, 14.685, 2.333], [1.269, 6.352, 7.594], [3.292, 3.407, 10.404], [14.307, 0.256, 12.069], [10.016, 3.116, 1.169], [6.494, 13.345, 2.745], [3.604, 6.413, 7.567], [13.419, 5.828, 5.037], [7.513, 10.486, 8.289], [3.86, 5.58, 9.705], [0.17, 0.905, 9.863], [2.636, 13.092, 11.136], [8.419, 12.272, 14.384], [4.464, 14.46, 3.171], [0.799, 0.429, 6.339], [11.347, 14.599, 14.643], [2.461, 13.118, 3.301], [10.217, 10.89, 0.246], [11.581, 2.783, 12.507], [0.488, 4.141, 7.718], [4.126, 6.766, 0.477], [9.001, 14.482, 0.061], [2.294, 14.702, 9.44], [6.656, 8.56, 7.155]], "Te": [[2.162, 5.23, 14.603], [9.903, 11.022, 7.511], [13.127, 11.379, 4.597], [0.315, 12.661, 12.117], [7.7, 9.195, 10.512], [10.221, 5.375, 2.179], [0.707, 1.746, 13.691], [4.215, 1.501, 9.052], [7.945, 12.246, 11.951], [6.349, 11.537, 0.943], [5.905, 5.27, 1.519], [0.536, 10.164, 8.666], [12.365, 12.257, 0.113], [13.175, 7.768, 10.742], [7.812, 1.297, 13.259], [4.264, 3.139, 12.666], [9.616, 9.734, 2.455], [2.308, 13.424, 7.293], [0.75, 7.284, 5.306], [13.087, 4.645, 13.431], [12.855, 4.538, 7.156], [6.369, 5.213, 9.942], [1.853, 2.751, 6.172], [0.5, 14.669, 3.876], [2.309, 7.046, 11.112], [4.856, 4.925, 5.994], [10.21, 8.911, 13.497], [4.345, 1.352, 1.315], [6.711, 11.963, 4.842], [11.28, 2.982, 10.023], [5.175, 8.164, 13.445], [2.982, 11.088, 4.72], [10.886, 14.188, 10.635], [8.103, 2.369, 2.764], [3.281, 10.718, 10.817], [5.001, 1.079, 5.153], [9.026, 5.456, 12.837], [7.577, 8.068, 4.889], [6.025, 12.487, 8.701], [3.235, 8.26, 2.342], [1.757, 12.278, 1.05], [13.691, 8.462, 0.802], [0.601, 3.462, 10.25], [4.421, 14.149, 12.598], [14.117, 4.474, 3.065], [4.154, 8.862, 7.429], [13.506, 0.414, 7.853], [12.125, 1.663, 1.446], [11.38, 7.243, 4.939], [10.513, 13.898, 3.578], [9.723, 6.415, 8.156], [8.748, 1.367, 7.275]]}}, "electronic_dielectric_constant": null, "notes_on_the_results": {"why_null": "Values of tauc_gap_ev that aren't known to be sound are left out. Values of youngs_modulus_gpa, bulk_modulus_gpa and shear_modulus_gpa that aren't known to be sound are left out."}, "run_times": ["melt and quench on a learned NEP in LAMMPS, and an anneal on PET-MAD-S 1.6, 6 runs (96 to 104 atoms): 919 to 1,033 s each on 4 vCPUs (AMD EPYC).", "r²SCAN+rVV10 relaxation in our DFT code, 6 runs (96 to 104 atoms): 88 to 243 s each on 8 vCPUs (AMD EPYC, Intel Xeon).", "r²SCAN optical spectrum and HSE06 levels in our DFT code, 6 runs (96 to 104 atoms): 85 to 370 s each on 16 vCPUs (AMD EPYC, Intel Xeon)."]}